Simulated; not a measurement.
{"formula": "BaMgTiF7", "space_group": "P2_1/c", "property": "relaxed structure and formation energy", "method": {"name": "r²SCAN+U (U = 1.4 eV on Ti)", "program": "dft", "known_error": "On oxides and halides with a U in our tests, it missed measured formation enthalpies by 0.03 eV per atom and volumes by 1% on average. Its competing phases and elements may have used any of our builds. Put on one zero, their energies agreed within 0.13 meV per atom in nine of ten, but about one magnetic run in fifty ended in another state."}, "notes": ["A learned potential took the relaxation's first steps, and DFT finished it. No distortion of lower symmetry was looked for, except any that an order of spins or orbitals brings, so the crystal may be unstable against one.", "The hull is built from a list of measured and predicted phases of these elements, in the same method. Most of those were relaxed by a learned potential and then loosely by DFT, which in a few left the potential's cell as it was.", "The energies of the metals with a U, and of O₂, F₂ and Cl₂, each have a shift that is fitted to measured formation enthalpies.", "In our tests on fluorides of Cr and Co, the method favoured the metal's higher valence by about 0.2 eV per metal atom, which bears on the energy above the hull.", "A label such as F1 counts that element's sites, in the structure's order.", "The formation energy is relative to bcc Ba, hcp Mg, Ti's fitted energy and F₂'s fitted energy.", "Our list of phases has no other structure of this formula, so none was compared.", "The relaxed crystal is itself among the listed phases, one from the Materials Project.", "In our tests on five chlorides and bromides, the gap in r²SCAN with a U was up to 1.5 eV too narrow. We have tested no fluoride, whose gap may be several eV too narrow.", "r²SCAN+U can choose the wrong magnetic order, or give one to a crystal that really has none.", "A U can give moments to a compound with one d electron that really has none, as it does the metal SrVO₃, and VO₂, whose ions really pair."], "caution": "Some of these results are doubtful; see the notes after them.", "values": {"formation_energy_eV_per_atom": -3.914, "energy_above_hull_meV_per_atom": 1, "band_gap_eV": 2.11, "gap_is_direct": false, "least_direct_gap_eV": 2.14, "density_g_per_cm3": 4.28, "volume_Å3_per_atom": 13.27, "magnetic_order": "ferromagnetic", "kind_of_order_is_decided_in_this_method": false, "net_moment_μB_per_formula_unit": 1.0, "dimensions_of_bonding": 3, "is_polar": false, "nearest_neighbours_Å": {"Ti–F": 1.89, "Mg–F": 1.9, "Ba–F": 2.61}, "neighbours": {"Ba": "12 F at 2.61 to 3.21 Å [BaF₁₂ anticuboctahedron; 2 more F at 3.81 to 3.85 Å]", "Mg": "6 F at 1.90 to 2.07 Å [MgF₆ octahedron, angles 80 to 100°]", "Ti": "6 F at 1.89 to 2.03 Å [TiF₆ octahedron, angles 81 to 97°]", "F1, F4 and F7": "1 Ti at 1.97 to 2.03 Å, 1 Mg at 2.02 to 2.07 Å and 2 Ba at 2.85 to 3.21 Å", "F2": "1 Mg at 1.90 Å and 2 Ba at 2.61 and 2.63 Å", "F3 and F5": "1 Mg at 1.94 to 1.98 Å, 1 Ti at 1.99 to 2.00 Å and 1 Ba at 2.95 to 3.04 Å", "F6": "1 Ti at 1.89 Å and 2 Ba at 2.74 and 2.76 Å"}, "shortest_distances_of_other_pairs_Å": {"Mg–Ti": 3.12, "Ba–Mg": 3.71, "Ba–Ti": 3.83}, "lowest_mixture_of_other_formulas": [{"formula": "BaTiF5", "space_group": "P2_12_12_1", "share_of_atoms": 0.7, "formation_energy_eV_per_atom": -3.943, "structure_is_from": "our own calculations"}, {"formula": "MgF2", "space_group": "P4_2/mnm", "share_of_atoms": 0.3, "formation_energy_eV_per_atom": -3.849, "structure_is_from": "the Materials Project"}], "energy_above_that_mixture_meV_per_atom": 1}, "structure": {"cell": {"a": 5.631, "b": 9.882, "c": 9.553, "beta": 92.73}, "sites": [["Ba", "4e", 0.2325, 0.1817, 0.0006], ["Mg", "4e", 0.1916, 0.6057, 0.8102], ["Ti", "4e", 0.3066, 0.6101, 0.1883], ["F", "4e", 0.0219, 0.7162, 0.2506], ["F", "4e", 0.1085, 0.5396, 0.6272], ["F", "4e", 0.1254, 0.0544, 0.6263], ["F", "4e", 0.2443, 0.6908, 0.0019], ["F", "4e", 0.3768, 0.0499, 0.3743], ["F", "4e", 0.3913, 0.545, 0.3694], ["F", "4e", 0.4721, 0.715, 0.7486]], "relaxed_in": "r²SCAN+U (U = 1.4 eV on Ti)", "before_relaxation": {"source": "a calculated one from the Materials Project", "space_group": "P2_1/c", "cell": {"a": 5.713, "b": 10.017, "c": 9.685, "beta": 93.01}, "sites": [["Ba", "4e", 0.2323, 0.1816, 0.0008], ["Mg", "4e", 0.1932, 0.6049, 0.8095], ["Ti", "4e", 0.3059, 0.6103, 0.1883], ["F", "4e", 0.0215, 0.7153, 0.2508], ["F", "4e", 0.1121, 0.5413, 0.6251], ["F", "4e", 0.1255, 0.0541, 0.6281], ["F", "4e", 0.2417, 0.6897, 0.0026], ["F", "4e", 0.3794, 0.0508, 0.3748], ["F", "4e", 0.391, 0.5438, 0.3678], ["F", "4e", 0.4726, 0.7163, 0.7496]]}}, "notes_on_the_results": {"notes": ["The lowest orders that were compared lie within 1 meV per magnetic atom of each other, so in this method the crystal would order only below about 10 K, if at all, unless other pairs of spins couple more strongly.", "Through its 12 F, Ba shares faces with 1 Mg and 1 Ti, edges with 4 Ba, 2 Mg and 2 Ti, and corners with 2 Ba, 3 Mg and 3 Ti. Through its 6 F, Mg shares a face with 1 Ba, edges with 2 Ba and 1 Ti, and corners with 3 Ba and 3 Ti. Through its 6 F, Ti shares a face with 1 Ba, edges with 2 Ba and 1 Mg, and corners with 3 Ba and 3 Mg.", "The magnetic order is undecided, since the lowest states are too close to rank with confidence.", "The gap depends on the order: in r²SCAN+U and on the same k-points, another state, with opposed spins and no net moment, has a gap that is 0.07 eV wider.", "Occupations of the d shells' natural orbitals, out of 1 for each spin, with U = 1.4 eV on Ti: Ti, majority 0.99, 0.20, 0.16, 0.10 × 2 and minority 0.18, 0.16, 0.09 × 2, 0.07.", "The electrons with a U may settle in several states, and this is the lowest that a search found in this cell.", "The band gap is indirect, from the zone-boundary point k = (0.5, 0, 0) to Γ. Both edges of the gap belong to the majority spin. The least direct gap within one spin lies at a point near k = (0.18, 0, 0.04). Here k is in the reciprocal axes of the conventional cell."]}, "run_times": {"relaxation_and_ground_state": ["The learned potential PET-MAD, first guess at the structure, which DFT may not use (40 atoms): 17 s on 4 vCPUs (AMD EPYC).", "r²SCAN+U single point, 23 runs (spin-polarised): from 11 s (40 atoms, 12 k-points, light settings) to 2.0 min (40 atoms, 84 k-points) on 16 vCPUs (AMD EPYC), summing to 12 min.", "r²SCAN+U single point (40 atoms, 20 k-points, light settings): 18 s on 4 vCPUs (AMD EPYC).", "r²SCAN+U search for the lowest filling of the orbitals, 2 runs (40 atoms, 6 k-points, spin-polarised, light settings): 41 s to 8.6 min each on 4 vCPUs (AMD EPYC).", "r²SCAN+U relaxation (40 atoms, 20 k-points, spin-polarised, 6 steps): 30 s on 16 vCPUs (AMD EPYC).", "r²SCAN+U single point with band energies, 2 runs (40 atoms, 84 k-points, spin-polarised): 58 s (bands at 20 k-points) and 83 s (bands at 76 k-points) on 16 vCPUs (AMD EPYC).", "Together these used 4.6 vCPU-hours."]}}